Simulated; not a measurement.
{"formula": "Cs2NbI4F2", "space_group": "I4/mmm", "property": "electric field gradients and quadrupole couplings", "method": {"name": "r²SCAN+rVV10", "program": "dft", "known_error": "In our tests on 74 crystals, none a known magnet or with a U, 83 quadrupole couplings lay typically 10% from the measured ones, but small ones can be far off, and in four salts with nearly degenerate d orbitals Fe's Mössbauer splittings were mostly 1.6 to 3 times too large."}, "notes": ["The gradients are for atoms at rest. Vzz is the tensor's principal value of largest size. A coupling is the size of eQVzz/h, for the isotope's tabulated quadrupole moment Q (Stone, IAEA, INDC(NDS)-0833, 2021).", "Spin–orbit coupling is left out, which can move the gradients at and beside I. In our tests it moved some heavy elements' by next to nothing, and Bi's in Bi₂Se₃ by over half.", "The gradients are those of the magnetic state, whose order, uneven filling of the orbitals or slight distortion can give a site a gradient or an asymmetry that the structure's symmetry forbids. Where it makes a site's atoms differ, the largest is given. An NQR line leaves out the hyperfine field of that order, which would split it.", "The remaining notes are on the crystal's structure and ground state.", "Without a U, the gap in r²SCAN+rVV10 of a compound with moments on an open d shell can be several times too narrow.", "r²SCAN+rVV10 can choose the wrong magnetic order, or give one to a crystal that really has none."], "structure": {"cell": {"a": 8.342, "c": 10.077}, "sites": [["Cs", "4d", 0, 0.5, 0.25], ["Nb", "2a", 0, 0, 0], ["I", "8h", 0.2425, 0.2425, 0], ["F", "4e", 0, 0, 0.1874]], "relaxed_in": "r²SCAN+rVV10", "starting_structure": "a calculated one, made by putting other elements into a structure from the Materials Project or the Crystallography Open Database and relaxing it with the learned potential PET-OMat"}, "values": {"sites": {"Cs": {"Vzz_1e21_V_per_m2": -1.58, "asymmetry": 0.0, "isotope": "133Cs", "quadrupole_coupling_size_MHz": 0.131, "highest_NQR_line_MHz": 0.028}, "Nb": {"Vzz_1e21_V_per_m2": -12.3, "asymmetry": 0.0, "isotope": "93Nb", "quadrupole_coupling_size_MHz": 95.2, "highest_NQR_line_MHz": 15.9}, "I": {"Vzz_1e21_V_per_m2": 28.9, "asymmetry": 0.16, "Vzz_axis": "at right angles to c (towards a neighbouring Nb)", "isotope": "127I", "quadrupole_coupling_size_MHz": 480, "highest_NQR_line_MHz": 143}, "F": {"Vzz_1e21_V_per_m2": 0.46, "asymmetry": 0.0}}}, "ground_state": {"method": "r²SCAN+rVV10", "program": "dft", "energy_above_hull_meV_per_atom": 20, "magnetic_order": "antiferromagnetic"}, "notes_on_the_results": {"notes": ["By Löwdin's projections, I's p orbital along the axis of Vzz holds 1.65 electrons, and the two across it 1.81 each on average. These counts move charge from anions to cations, so they compare only between sites with like neighbours, and to about 0.03 electron. In our tests an imbalance of under 0.2 electron followed the gradient poorly."]}, "run_times": {"this_property": ["r²SCAN+rVV10 single point with electric field gradients (18 atoms, 64 k-points, spin-polarised): 55 s on 16 vCPUs (Intel Xeon).", "r²SCAN+rVV10 single point (18 atoms, 64 k-points, spin-polarised): 1.8 min on 16 vCPUs (Intel Xeon).", "Together these used 44 vCPU-minutes."]}}